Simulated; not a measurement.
{"material": "amorphous Al₀.₅B₀.₅O₀.₉₁N₀.₃₉ on 4H-SiC", "family": "amorphous insulators on GaN and silicon carbide", "design": {"channel": "4H-SiC", "host": "B", "guest": "Al", "share": 0.5, "nitrogen": 0.3}, "what": "one cell of amorphous Al₀.₅B₀.₅O₀.₉₁N₀.₃₉", "formula": "Al29B29N22O54", "method": "Quenched from the melt with the learned potential PET-MAD, which also gave the vibrations, and relaxed with its cell in r²SCAN (our DFT code). The gap with vibrations is from one snapshot, so its difference from the gap at rest is noisy. A gap is at Γ. It passes over one filled level for every 20 anions, and up to as many empty ones that are spread over fewer than ten atoms. The optical permittivity is from r²SCAN in VASP.", "check_against_measurements": {"summary": "Barriers for holes were compared with 18 photoemission values from three groups, mostly of simple oxides on GaN. A change of insulator within one group's values was 0.63 eV off, against 1.03 eV for predicting no change, but among the metal oxides alone it was hardly better than predicting no change. Barriers for electrons failed the same check (1.6 eV off, no better than no change), and oxynitrides, the interface's own dipole and the other properties are unchecked.", "properties": {"barrier for holes": {"bar": "missed, with an error in a change of 0.63 eV, where 0.5 was allowed and predicting no change gives 1.03", "least_change_taken_as_resolved": "0.65 eV"}}, "failed": {"barrier for electrons": "an error in a change of 1.63 eV, against a bar of 0.50 and 1.60 for predicting no change"}}, "known_limit": "Against 12 measured cases on GaN and SiC, ten of this method's conduction edges were within about 0.8 eV, as often high as low. MgO's was about 3 eV too low, and that of an oxide of Al and Ti 1.5 eV too high. So a change in the barrier for electrons between insulators was no better than predicting none.", "caveats": ["By our own rule, a cell is partly crystallised if its cations' strongest Bragg peak is over half a perfect crystal's. Glassy ones have 0.15 to 0.4 of it, and some lie between.", "The hybrid's gaps of these glasses can miss those of real films by about 2 eV either way. Silica's is 9.9 eV against a measured 8.9 (Afanas'ev and Stesmans, 2000), and MgO's barriers on GaN are 2.3 eV for holes and 0.1 for electrons, against a measured 1.2 and 2.8 (Supardan and colleagues, 2019)."], "quench_ps": 14.1, "partly_crystallised": false, "density_g_cm3": 2.415, "optical_permittivity_zz": 2.66, "gap_ev": {"r2scan": 4.247, "hse06": 5.165, "dielectric_dependent_pbe0": 7.033, "dielectric_dependent_pbe0_with_vibrations": 6.941}, "cations": {"Al": {"anions_around": 4.483, "median_bond_angstrom": 1.841}, "B": {"anions_around": 2.931, "median_bond_angstrom": 1.413}}, "largest_force_left_ev_angstrom": 0.042, "structure_from_learned_potential": {"lattice_angstrom": [[11.624, 0.0, 0.0], [0.0, 11.624, 0.0], [0.0, 0.0, 11.624]], "sites_fractional": [["Al", 0.3265, 0.913, 0.37], ["O", 0.528, 0.7027, 0.3006], ["O", 0.3138, 0.8499, 0.6649], ["B", 0.7401, 0.9073, 0.4263], ["O", 0.3104, 0.2838, 0.928], ["N", 0.5132, 0.3022, 0.1783], ["N", 0.3692, 0.205, 0.7557], ["O", 0.34, 0.6383, 0.4722], ["Al", 0.8091, 0.7764, 0.0423], ["Al", 0.1884, 0.8757, 0.211], ["N", 0.4906, 0.9134, 0.1345], ["O", 0.1171, 0.2335, 0.0676], ["O", 0.5774, 0.4578, 0.8201], ["N", 0.9827, 0.2974, 0.3999], ["Al", 0.8782, 0.9865, 0.7743], ["O", 0.0318, 0.8912, 0.1842], ["O", 0.1441, 0.4635, 0.9975], ["Al", 0.3969, 0.1397, 0.9143], ["B", 0.5971, 0.2766, 0.2698], ["O", 0.5311, 0.1671, 0.5067], ["N", 0.9901, 0.3478, 0.8864], ["O", 0.8539, 0.9557, 0.4503], ["Al", 0.448, 0.7672, 0.1846], ["Al", 0.4908, 0.1808, 0.6547], ["B", 0.3231, 0.1513, 0.3648], ["Al", 0.2242, 0.3396, 0.0419], ["Al", 0.0886, 0.5669, 0.3318], ["Al", 0.8796, 0.3241, 0.5251], ["O", 0.5449, 0.2067, 0.9259], ["O", 0.1387, 0.4218, 0.3051], ["Al", 0.5718, 0.7178, 0.6594], ["O", 0.4392, 0.8684, 0.4543], ["Al", 0.6629, 0.6929, 0.3757], ["O", 0.2128, 0.145, 0.4049], ["B", 0.8463, 0.5569, 0.9606], ["O", 0.847, 0.6782, 0.592], ["B", 0.3304, 0.9617, 0.664], ["O", 0.1677, 0.2276, 0.7275], ["O", 0.4559, 0.6217, 0.6853], ["Al", 0.0264, 0.2271, 0.7706], ["B", 0.401, 0.9931, 0.1083], ["O", 0.9219, 0.1666, 0.0276], ["B", 0.8416, 0.5452, 0.3978], ["Al", 0.097, 0.6125, 0.0409], ["B", 0.8681, 0.5673, 0.6034], ["B", 0.5023, 0.9538, 0.7333], ["B", 0.2294, 0.7726, 0.9223], ["N", 0.7819, 0.6631, 0.9242], ["O", 0.6825, 0.6767, 0.7537], ["N", 0.9719, 0.5565, 0.9609], ["O", 0.4323, 0.1015, 0.065], ["B", 0.4301, 0.6882, 0.9554], ["Al", 0.5814, 0.1742, 0.0898], ["N", 0.8199, 0.0318, 0.2079], ["O", 0.3178, 0.7997, 0.263], ["N", 0.4413, 0.0166, 0.6393], ["N", 0.177, 0.9391, 0.3583], ["B", 0.8481, 0.0527, 0.5241], ["O", 0.3542, 0.2525, 0.3171], ["N", 0.9323, 0.5697, 0.3241], ["O", 0.7774, 0.0506, 0.8709], ["Al", 0.4535, 0.7195, 0.4357], ["B", 0.3368, 0.3159, 0.8161], ["O", 0.221, 0.6368, 0.6402], ["O", 0.7305, 0.5629, 0.3817], ["N", 0.9244, 0.2836, 0.6676], ["N", 0.3364, 0.7227, 0.8792], ["B", 0.2086, 0.0246, 0.0327], ["N", 0.6411, 0.1621, 0.2495], ["B", 0.0022, 0.934, 0.0705], ["Al", 0.1435, 0.9943, 0.8345], ["B", 0.0668, 0.3547, 0.3495], ["O", 0.1775, 0.7361, 0.0243], ["B", 0.2586, 0.1595, 0.7216], ["B", 0.9648, 0.175, 0.3955], ["N", 0.0238, 0.0841, 0.3466], ["O", 0.8677, 0.156, 0.4666], ["Al", 0.5959, 0.3047, 0.4989], ["O", 0.7473, 0.8143, 0.3593], ["O", 0.5079, 0.3544, 0.6132], ["N", 0.0814, 0.0281, 0.0301], ["O", 0.6122, 0.3466, 0.3593], ["O", 0.8736, 0.4874, 0.5111], ["N", 0.2762, 0.9731, 0.1171], ["N", 0.341, 0.3792, 0.138], ["O", 0.0639, 0.6304, 0.1902], ["B", 0.7352, 0.0988, 0.2434], ["O", 0.0128, 0.0679, 0.7944], ["Al", 0.8369, 0.7047, 0.7486], ["Al", 0.3249, 0.7065, 0.7213], ["Al", 0.4707, 0.4679, 0.7072], ["B", 0.3928, 0.3043, 0.22], ["O", 0.7933, 0.4548, 0.9847], ["Al", 0.636, 0.3428, 0.9253], ["O", 0.2388, 0.0378, 0.7031], ["O", 0.2537, 0.0643, 0.9264], ["O", 0.8281, 0.0578, 0.6383], ["Al", 0.7625, 0.2195, 0.6937], ["B", 0.6033, 0.922, 0.0846], ["N", 0.9001, 0.905, 0.0166], ["Al", 0.6295, 0.0892, 0.8628], ["O", 0.6518, 0.9673, 0.4675], ["N", 0.7614, 0.3027, 0.8295], ["O", 0.8637, 0.6908, 0.1556], ["Al", 0.8146, 0.0393, 0.032], ["O", 0.5866, 0.7001, 0.5111], ["N", 0.5263, 0.4387, 0.0103], ["O", 0.6723, 0.83, 0.0766], ["Al", 0.8441, 0.2988, 0.9732], ["B", 0.2338, 0.6311, 0.5246], ["O", 0.3455, 0.4221, 0.7769], ["O", 0.7122, 0.2544, 0.0426], ["Al", 0.9356, 0.9679, 0.2922], ["O", 0.1404, 0.6183, 0.4549], ["O", 0.6269, 0.1467, 0.7186], ["B", 0.1403, 0.0535, 0.3717], ["O", 0.4141, 0.6837, 0.0699], ["O", 0.8852, 0.8425, 0.7614], ["O", 0.6474, 0.0307, 0.0386], ["B", 0.4628, 0.3934, 0.0995], ["B", 0.033, 0.4495, 0.943], ["Al", 0.508, 0.0126, 0.4846], ["B", 0.541, 0.5187, 0.9216], ["N", 0.5467, 0.643, 0.9151], ["B", 0.6626, 0.6626, 0.8729], ["O", 0.8795, 0.5342, 0.7186], ["Al", 0.8796, 0.3934, 0.7753], ["O", 0.7317, 0.3018, 0.5634], ["O", 0.1688, 0.8519, 0.8591], ["O", 0.3937, 0.0549, 0.3708], ["O", 0.4994, 0.0053, 0.8434], ["B", 0.0408, 0.1491, 0.0431], ["O", 0.5559, 0.8545, 0.7157], ["B", 0.9379, 0.6335, 0.2193]]}, "structure_after_r2scan": {"lattice_angstrom": [[11.619, -0.015, 0.057], [-0.015, 11.385, -0.057], [0.057, -0.057, 11.791]], "sites_fractional": [["Al", 0.3252, 0.9087, 0.3666], ["O", 0.5248, 0.6946, 0.3025], ["O", 0.318, 0.8459, 0.6688], ["B", 0.7375, 0.9056, 0.424], ["O", 0.3122, 0.2847, 0.9281], ["N", 0.5113, 0.3016, 0.1761], ["N", 0.3697, 0.2069, 0.7564], ["O", 0.3392, 0.6299, 0.4766], ["Al", 0.8081, 0.773, 0.0486], ["Al", 0.189, 0.8724, 0.207], ["N", 0.4886, 0.9094, 0.1379], ["O", 0.1171, 0.2337, 0.0641], ["O", 0.5792, 0.4579, 0.8239], ["N", 0.9857, 0.2998, 0.4028], ["Al", 0.8783, 0.9883, 0.772], ["O", 0.0325, 0.8922, 0.1802], ["O", 0.1432, 0.4659, 0.9964], ["Al", 0.4, 0.1363, 0.9115], ["B", 0.5917, 0.2793, 0.2698], ["O", 0.5281, 0.169, 0.5049], ["N", 0.9899, 0.3496, 0.8821], ["O", 0.8517, 0.9522, 0.449], ["Al", 0.4471, 0.7588, 0.1858], ["Al", 0.4893, 0.1846, 0.6516], ["B", 0.3202, 0.1512, 0.3637], ["Al", 0.2247, 0.3413, 0.04], ["Al", 0.0924, 0.5763, 0.3381], ["Al", 0.8818, 0.3271, 0.526], ["O", 0.5472, 0.2075, 0.9246], ["O", 0.1445, 0.4284, 0.3151], ["Al", 0.5765, 0.7199, 0.6572], ["O", 0.4347, 0.8646, 0.4531], ["Al", 0.6601, 0.6869, 0.3742], ["O", 0.2109, 0.1458, 0.4081], ["B", 0.844, 0.5581, 0.9611], ["O", 0.8426, 0.6847, 0.5947], ["B", 0.3304, 0.9604, 0.6656], ["O", 0.1696, 0.2321, 0.7237], ["O", 0.4599, 0.6243, 0.688], ["Al", 0.0279, 0.2301, 0.7654], ["B", 0.4008, 0.9902, 0.1069], ["O", 0.9229, 0.1651, 0.0234], ["B", 0.8449, 0.5485, 0.4024], ["Al", 0.0948, 0.6147, 0.0448], ["B", 0.8687, 0.5732, 0.6046], ["B", 0.505, 0.9579, 0.7271], ["B", 0.2279, 0.7717, 0.9236], ["N", 0.7805, 0.6648, 0.9242], ["O", 0.6825, 0.6794, 0.7558], ["N", 0.9696, 0.5584, 0.9661], ["O", 0.4347, 0.0983, 0.0605], ["B", 0.428, 0.6871, 0.9584], ["Al", 0.5823, 0.1716, 0.0883], ["N", 0.8206, 0.0353, 0.2064], ["O", 0.3153, 0.793, 0.2604], ["N", 0.4397, 0.0177, 0.6366], ["N", 0.1766, 0.937, 0.3524], ["B", 0.8477, 0.0504, 0.5227], ["O", 0.3483, 0.2523, 0.311], ["N", 0.936, 0.5779, 0.3308], ["O", 0.7748, 0.0469, 0.8703], ["Al", 0.4521, 0.7126, 0.4382], ["B", 0.3383, 0.3184, 0.8181], ["O", 0.2234, 0.6296, 0.6459], ["O", 0.7335, 0.5577, 0.3836], ["N", 0.9235, 0.2857, 0.6662], ["N", 0.3358, 0.7213, 0.8825], ["B", 0.2107, 0.0222, 0.0296], ["N", 0.6396, 0.1645, 0.2507], ["B", 0.0023, 0.9309, 0.0672], ["Al", 0.1402, 0.9928, 0.8389], ["B", 0.0738, 0.3567, 0.3564], ["O", 0.1756, 0.7404, 0.027], ["B", 0.2593, 0.1606, 0.7222], ["B", 0.9657, 0.1759, 0.3969], ["N", 0.0234, 0.0836, 0.3455], ["O", 0.8685, 0.1559, 0.4676], ["Al", 0.5951, 0.3079, 0.4976], ["O", 0.7434, 0.8111, 0.3559], ["O", 0.5101, 0.3566, 0.6156], ["N", 0.0831, 0.0243, 0.022], ["O", 0.5998, 0.3512, 0.3594], ["O", 0.8777, 0.4925, 0.5133], ["N", 0.2761, 0.972, 0.1144], ["N", 0.3395, 0.3816, 0.1367], ["O", 0.066, 0.6316, 0.1939], ["B", 0.7348, 0.1022, 0.2429], ["O", 0.0129, 0.0698, 0.7926], ["Al", 0.8375, 0.7051, 0.7529], ["Al", 0.3258, 0.703, 0.7264], ["Al", 0.4745, 0.4699, 0.7122], ["B", 0.3895, 0.3046, 0.2164], ["O", 0.7904, 0.4529, 0.9796], ["Al", 0.6391, 0.3452, 0.9264], ["O", 0.2384, 0.0365, 0.7056], ["O", 0.2569, 0.0604, 0.9246], ["O", 0.8283, 0.0558, 0.6364], ["Al", 0.7628, 0.2214, 0.6879], ["B", 0.6029, 0.9172, 0.0909], ["N", 0.8981, 0.9027, 0.0191], ["Al", 0.6314, 0.0948, 0.8535], ["O", 0.6491, 0.9675, 0.4646], ["N", 0.7611, 0.2985, 0.8272], ["O", 0.8646, 0.6849, 0.1573], ["Al", 0.8115, 0.0386, 0.0318], ["O", 0.5863, 0.6959, 0.5102], ["N", 0.5264, 0.4412, 0.0124], ["O", 0.6712, 0.8224, 0.0874], ["Al", 0.8452, 0.2955, 0.9674], ["B", 0.2335, 0.6289, 0.5312], ["O", 0.3482, 0.4273, 0.7815], ["O", 0.7141, 0.2511, 0.0405], ["Al", 0.9351, 0.9685, 0.2862], ["O", 0.1385, 0.627, 0.4634], ["O", 0.6264, 0.1485, 0.712], ["B", 0.1393, 0.0524, 0.3701], ["O", 0.4098, 0.6762, 0.0709], ["O", 0.8933, 0.8422, 0.7639], ["O", 0.6483, 0.0254, 0.0443], ["B", 0.4617, 0.3943, 0.0991], ["B", 0.032, 0.4514, 0.9424], ["Al", 0.5047, 0.0116, 0.4826], ["B", 0.541, 0.5206, 0.9249], ["N", 0.5473, 0.6468, 0.9182], ["B", 0.662, 0.666, 0.8731], ["O", 0.8808, 0.5393, 0.7188], ["Al", 0.8782, 0.3952, 0.7751], ["O", 0.7322, 0.3051, 0.5589], ["O", 0.1666, 0.8468, 0.857], ["O", 0.3921, 0.0542, 0.37], ["O", 0.5001, 0.008, 0.8379], ["B", 0.0418, 0.1474, 0.0375], ["O", 0.5669, 0.8621, 0.7072], ["B", 0.9402, 0.6342, 0.2235]]}, "run_times": ["r²SCAN and HSE06 on the channel's crystal in our DFT code (8 atoms): 8 s on 16 vCPUs (Intel Xeon).", "melt, quench and vibrations of the glass with PET-MAD, 6 runs (134 atoms): 3,518 to 6,356 s each on 4 vCPUs (AMD EPYC).", "r²SCAN relaxation of the glass in our DFT code, 6 runs (134 atoms): 129 to 418 s each on 16 vCPUs (AMD EPYC, Intel Xeon).", "levels of the glass in our DFT code, once with HSE06 and twice with dielectric-dependent PBE0, 6 runs (134 atoms): 173 to 423 s each on 16 vCPUs (AMD EPYC, Intel Xeon).", "melt and quench of the insulator on the channel with PET-MAD, 10 runs (303 atoms): 1,075 to 1,946 s each on 16 vCPUs (AMD EPYC, Intel Xeon).", "r²SCAN relaxation of the stack in our DFT code, 10 runs (399 atoms): 224 to 490 s each on 16 vCPUs (Intel Xeon)."]}